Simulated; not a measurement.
{"formula": "EuGeN2", "space_group": "I-42d", "property": "magnetic ground state among collinear orders", "method": {"name": "r²SCAN", "program": "dft", "known_error": "On compounds whose moments are Eu's in our tests, it told rightly whether a magnet has a net moment or is an antiferromagnet in 40 of 65, gave a net moment to 25 of the 51 antiferromagnets, and gave moments to all 6 that have no magnetic order. Its competing phases and elements may have used any of our builds. Put on one zero, their energies agreed within 0.13 meV per atom in nine of ten, but about one magnetic run in fifty ended in another state."}, "notes": ["The moments are spins alone, and a site's is that within a sphere whose radius is about 0.4 of its atom's shortest bond.", "r²SCAN can make the volume of a compound of divalent Eu 5% too small.", "r²SCAN puts europium's filled 4f states too high, so the real gap may be much wider than r²SCAN's."], "caution": "Some of these results are doubtful; see the notes after them.", "structure": {"cell": {"a": 5.612, "c": 7.135}, "sites": [["Eu", "4a", 0, 0, 0], ["Ge", "4b", 0, 0, 0.5], ["N", "8d", 0.3457, 0.25, 0.125]], "relaxed_in": "r²SCAN", "starting_structure": "a calculated one from the Open Quantum Materials Database"}, "values": {"magnetic_order": "ferromagnetic", "kind_of_order_is_decided_in_this_method": true, "net_moment_μB_per_formula_unit": 7.0, "magnetisation_T": 1.45, "site_moments_μB": {"Eu": 6.73, "N": -0.04}, "list_of_orders": [{"order": "parallel spins", "energy_meV_per_magnetic_atom": 0}, {"order": "spins opposed in 1/4 of the Eu–Eu pairs at 3.32 Å, half at 5.34 Å, none at 5.61 Å and 3/4 at 6.04 Å", "energy_meV_per_magnetic_atom": 14.3}, {"order": "spins opposed in 1/4 of the Eu–Eu pairs at 3.32 Å, half at 5.34 Å, half at 5.61 Å and 1/4 at 6.04 Å", "energy_meV_per_magnetic_atom": 15.1}, {"order": "spins opposed in 1/4 of the Eu–Eu pairs at 3.32 Å, half at 5.34 Å, half at 5.61 Å and 3/4 at 6.04 Å", "energy_meV_per_magnetic_atom": 15.4}, {"order": "spins opposed in all of the Eu–Eu pairs at 3.32 Å, none at 5.34 Å, none at 5.61 Å and all at 6.04 Å", "energy_meV_per_magnetic_atom": 45}]}, "ground_state": {"method": "r²SCAN", "program": "dft", "energy_above_hull_meV_per_atom": 42}, "notes_on_the_results": {"notes": ["By their coarse meshes of k-points, the list's energies can be several meV off.", "The pairs that N bridges at over 140° are Eu–N–Eu at 6.04 Å (148°).", "This is the lowest state found from eight collinear starts. The list's distances and energies, per Eu, are from rougher runs with fewer k-points, on the structure relaxed from parallel spins. With the two compared states relaxed and with the full k-points, the best other state of short period (spins opposed in 1/4 of the pairs at 3.32 Å, half at 5.34 Å, half at 5.61 Å and 3/4 at 6.04 Å) lies 15.0 meV per Eu higher. An order that turns over less often, as with two layers up and two down, or unevenly, as with one spin in four, lies closer to parallel spins, at +14.3 meV per Eu in the rougher runs, but isn't counted as the best other state. The list leaves out further states, from +25 up."]}}